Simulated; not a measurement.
{"film": "amorphous Ga–Zn oxide (Ga:Zn = 5:1)", "defect": "an oxygen vacancy", "method": "Plane-wave PAW DFT in VASP 6.6.1, with the potentials In_d, Ga_d_GW, Zn, O and H, at 450 eV, in a periodic amorphous cell of about 72 metal atoms, made self-consistent at the one k-point (¼, ¼, ¼). Each run begins with a rough one in PBEsol, which in a charged cell gives a BRMIX warning, as it starts from neutral atoms. Every run is a single point at a structure that r²SCAN relaxed in our DFT code, in a cell that a learned potential had quenched. A defect's structure is a minimum from a search about one site. It needn't be the lowest there, nor its charge the stable one. The cell has one defect for about 100 O, and a uniform background cancels any charge. Its O are matched to the perfect film's by the least movement, which also names any vacant site, and a distance from the defect is from the nearest of that site and its H. The O K edge is the absorption of X-rays by one O's 1s electron, in the dipole approximation, as the mean of three polarisations. The cell is made self-consistent, without spin, with a whole 1s electron or half of one taken from that O and from the cell, in the meta-GGA r²SCAN or LAK. With that density held, the empty levels are found at four special k-points. A line's energy is its level, plus the cost in total energy of the whole hole in the same functional, plus one constant for each method, which puts crystalline ZnO's highest peak at 537.6 eV, the median of seven published spectra, which span 1.1 eV. Lines are Gaussians, 1 eV wide at half height, and there are no vibrations or excitations of a second electron. Everything is for 528 to 548 eV. The edge is where the cross-section first reaches 0.25 Mb, the mean energy is weighted by it, and a peak is a maximum that stands out by 3% of the highest. An initial-state shift is the depth of r²SCAN's 1s level with no hole, less the mean in the perfect cell. For that, the levels of the half of the atoms that lie furthest from the defect are aligned with the perfect cell's. The O is the hydroxyl's, or at a vacancy the one within 4 Å whose level the vacancy changes most, up or down. It's compared with the O at the same site of the perfect film. A film's spectrum would be the mean over all its O. The initial-state shifts aren't corrected for the charged defect's periodic images or background. In, Ga and Zn count as bonded to O within 2.65, 2.35 and 2.5 Å, and to H within 2.45, 2.2 and 2.25, and H to O within 1.3.", "film's_making": "The film is modelled by 8 cubic, periodic and stoichiometric cells of 174 atoms, with no surface and no hydrogen of their own. A learned potential cooled each from a melt, at 10 K/ps from 1,900 to 700 K, at no pressure. r²SCAN relaxed the cells to zero pressure, though a cube keeps a shear stress of about 1 GPa, and aged them: it put a vacancy (neutral, and +2) or a proton at each O, or a hydride beside each metal atom, relaxed, undid that and relaxed again, and kept any form that was over 0.04 eV lower with no O–O or metal–metal bond. A wider search can still find lower ones. A sputtered or ALD film isn't made so, and its structure may differ.", "known_errors": "At three sites in r²SCAN with a whole hole, a 3×3×3 mesh in place of the four k-points changed the cross-section by 1% on average, and moved the edge and peaks by at most 0.1 eV, though a faint peak can come or go. No larger cell was tried, and no second code has repeated a spectrum.", "lab_check": "Six measured peaks of crystalline β-Ga₂O₃, In₂O₃ and Mg(OH)₂ were compared with our nearest ones. On the scale that we had fixed beforehand, from the highest peaks of ZnO and MgO, r²SCAN's with a whole hole were 1.0 eV off on average, or 30% of the peaks' spacing, which misses our bar of 15%. That matched different peaks of MgO, so after seeing the spectra we set the scale here on ZnO alone. On it the miss is 0.5 eV (15%) with a whole hole in either functional, which is no fresh test. Half a hole does as well on the oxides, but gives no separate first peak in the hydroxide. The heights weren't checked, and we found no measured spectrum of a film like these or of a defect.", "series": "O K edges: oxygen vacancies in amorphous Ga–Zn oxide (Ga:Zn = 5:1)", "cell": {"name": "cell 2, site 131", "atoms_with_no_defect": "Ga60 Zn12 O102", "side_Å": 12.89, "film's_density_g/cm³": 5.2}, "charge": "+2", "metals_about_the_vacant_site_in_the_perfect_film": "Ga2Zn", "atoms_within_4_Å_of_the_defect_or_described_below,_by_their_numbers_in_this_cell,_xyz_in_Å": "the vacant site: 0.00 0.00 0.00; Ga 44: -1.61 0.99 0.48; O 130: -1.86 -0.76 -0.55; O 138: -0.31 2.08 -0.29; O 81: 1.73 -1.10 -0.87; Zn 60: 1.85 -1.02 1.09; O 87: -1.48 -0.28 1.87; Ga 50: -1.19 -1.49 -2.12; Ga 15: 1.73 -0.06 -2.41; Ga 3: -2.38 -1.66 1.06; O 98: -1.25 2.21 2.05; Ga 35: -0.23 2.49 -2.11; O 119: -0.26 -3.04 -1.47; O 125: 0.21 -0.87 -3.27; O 118: 1.43 1.73 -2.55; O 109: 1.08 -2.33 2.30; Ga 59: 0.18 3.29 1.12; O 172: 3.03 0.35 1.75; Ga 31: 1.61 -2.86 -1.47; O 116: -1.93 1.83 -2.44; Ga 11: -1.28 0.79 3.39; O 122: -3.37 1.64 0.25; O 91: -1.50 -3.27 1.30", "about_this_form": ["The film doesn't go back once this defect is undone, so its changes include a lasting rearrangement."], "O": "atom 81", "is": "the most changed O within 4 Å", "neighbours_(and_how_many_O_each_metal_has)": "Ga at 1.86 Å (4 O), Ga at 1.87 Å (4 O), Zn at 1.97 Å (4 O)", "from_the_defect_Å": 2.23, "in_the_perfect_film": "Ga at 1.84 Å (4 O), Ga at 1.85 Å (4 O), Zn at 2.10 Å (4 O)", "moved_from_there_Å": 0.5, "initial-state_shift_in_r²SCAN_eV": 0.55, "of_which_the_change_from_the_perfect_film_eV": 0.61, "absorption_in_the_perfect_film": {"cross-section_in_Mb_at_every_0.5_eV_from_528_eV": {"r²SCAN, whole hole": "0.00 0.00 0.00 0.00 0.00 0.00 0.01 0.05 0.12 0.22 0.43 0.82 1.20 1.25 1.05 0.89 0.83 0.85 0.90 0.88 0.82 0.80 0.79 0.67 0.53 0.47 0.42 0.36 0.32 0.32 0.36 0.40 0.38 0.35 0.34 0.32 0.33 0.37 0.41 0.40 0.39", "r²SCAN, half a hole": "0.00 0.00 0.00 0.00 0.00 0.00 0.02 0.06 0.12 0.20 0.33 0.55 0.83 1.06 1.15 1.06 0.95 0.98 1.06 1.10 1.06 1.05 1.05 0.91 0.77 0.67 0.54 0.47 0.44 0.46 0.50 0.49 0.44 0.42 0.39 0.38 0.40 0.44 0.45 0.45 0.45", "LAK, whole hole": "0.00 0.00 0.00 0.00 0.00 0.00 0.01 0.05 0.11 0.22 0.43 0.82 1.19 1.22 1.03 0.88 0.84 0.86 0.88 0.81 0.75 0.77 0.76 0.64 0.50 0.45 0.41 0.35 0.31 0.31 0.36 0.39 0.37 0.35 0.33 0.31 0.31 0.37 0.40 0.40 0.39"}, "peaks_in_eV_(and_Mb)": {"r²SCAN, whole hole": "534.3 (1.28), 537.1 (0.90), 543.6 (0.40)", "r²SCAN, half a hole": "535.0 (1.15), 537.5 (1.10), 543.2 (0.51)", "LAK, whole hole": "534.3 (1.25), 536.8 (0.88), 543.5 (0.39)"}, "edge_eV": {"r²SCAN, whole hole": 532.6, "r²SCAN, half a hole": 532.73, "LAK, whole hole": 532.59}, "mean_energy_eV": {"r²SCAN, whole hole": 538.61, "r²SCAN, half a hole": 539.05, "LAK, whole hole": 538.59}}, "absorption_with_the_defect": {"cross-section_in_Mb_at_every_0.5_eV_from_528_eV": {"r²SCAN, whole hole": "0.00 0.00 0.00 0.00 0.00 0.00 0.00 0.01 0.03 0.08 0.31 0.78 1.29 1.41 1.13 0.98 0.96 1.01 1.01 0.88 0.75 0.69 0.62 0.53 0.51 0.48 0.42 0.35 0.31 0.30 0.29 0.28 0.27 0.27 0.31 0.36 0.39 0.40 0.42 0.43 0.42", "r²SCAN, half a hole": "0.00 0.00 0.00 0.00 0.00 0.00 0.00 0.01 0.05 0.13 0.26 0.48 0.81 1.03 1.09 1.15 1.22 1.23 1.18 1.16 1.12 1.01 0.83 0.76 0.74 0.65 0.56 0.48 0.44 0.39 0.35 0.34 0.32 0.33 0.37 0.41 0.43 0.46 0.47 0.48 0.47", "LAK, whole hole": "0.00 0.00 0.00 0.00 0.00 0.00 0.00 0.01 0.02 0.11 0.41 0.90 1.32 1.30 1.03 0.96 0.99 1.04 0.94 0.77 0.70 0.66 0.60 0.51 0.48 0.45 0.40 0.33 0.28 0.28 0.27 0.27 0.27 0.28 0.32 0.37 0.39 0.40 0.42 0.42 0.42"}, "peaks_in_eV_(and_Mb)": {"r²SCAN, whole hole": "534.3 (1.43), 536.7 (1.03)", "r²SCAN, half a hole": "536.3 (1.24)", "LAK, whole hole": "534.2 (1.38), 536.5 (1.04)"}, "edge_eV": {"r²SCAN, whole hole": 532.91, "r²SCAN, half a hole": 532.98, "LAK, whole hole": 532.79}, "mean_energy_eV": {"r²SCAN, whole hole": 538.56, "r²SCAN, half a hole": 539.0, "LAK, whole hole": 538.52}}, "change_from_the_perfect_film_eV": {"edge": {"r²SCAN, whole hole": 0.31, "r²SCAN, half a hole": 0.25, "LAK, whole hole": 0.2}, "mean energy": {"r²SCAN, whole hole": -0.05, "r²SCAN, half a hole": -0.05, "LAK, whole hole": -0.07}}, "run_times": ["r²SCAN ground state, with core levels and field gradients, in VASP, 2 runs (173 to 174 atoms): 492 to 493 s each on 16 vCPUs (Intel Xeon).", "r²SCAN single point with a core hole, and its absorption at that density, in VASP, 2 runs (173 to 174 atoms): 1,499 to 1,649 s each on 16 vCPUs (Intel Xeon).", "r²SCAN single point with half a core hole, and its absorption at that density, in VASP, 2 runs (173 to 174 atoms): 2,031 to 2,457 s each on 16 vCPUs (AMD EPYC).", "LAK single point with a core hole, and its absorption at that density, in VASP, 2 runs (173 to 174 atoms): 1,287 to 2,231 s each on 16 vCPUs (AMD EPYC, Intel Xeon).", "LAK ground state, with core levels and field gradients, in VASP, 2 runs (173 to 174 atoms): 579 to 748 s each on 16 vCPUs (AMD EPYC, Intel Xeon)."]}